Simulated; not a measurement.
{"formula": "Cs3AuF6", "space_group": "P4/mnc", "property": "spin–orbit splittings at the band edges", "method": {"name": "r²SCAN with spin–orbit coupling", "program": "dft", "known_error": "In our tests on 11 semiconductors with no atom heavier than tellurium, r²SCAN's split-off energies were typically 5% under the measured ones (in Carrier and Wei, arXiv:cond-mat/0403409), while its gaps are usually too narrow, and its spin splittings have had only one test against measurement (Sakano et al., arXiv:1205.3005)."}, "notes": ["The bands, and so the gap, were made self-consistent with spin–orbit coupling, with no atom moved.", "The crystal has an inversion, which with time reversal keeps every level twofold, so no band's spins are split.", "The remaining notes are on the crystal's structure and ground state.", "In our tests on compounds of Rh, Ir, Pd, Pt or Au with oxygen or a halogen, the gap in r²SCAN was typically 30 to 50% narrower than HSE06's, which may itself be too wide."], "structure": {"cell": {"a": 6.268, "c": 11.473}, "sites": [["Cs", "2a", 0, 0, 0], ["Cs", "4d", 0, 0.5, 0.25], ["Au", "2b", 0, 0, 0.5], ["F", "4e", 0, 0, 0.2489], ["F", "8h", 0.1976, 0.4391, 0]], "relaxed_in": "r²SCAN", "starting_structure": "a calculated one from the Alexandria database"}, "values": {"r²SCAN_gap_without_the_coupling_eV": 1.78, "r²SCAN_gap_with_the_coupling_eV": 1.82, "valence_top_at": "A", "conduction_bottom_at": "Γ", "valence_spin_splitting_meV": 0, "valence_spin_splitting_coefficient_α_eV_Å": 0, "conduction_spin_splitting_meV": 0, "conduction_spin_splitting_coefficient_α_eV_Å": 0}, "ground_state": {"method": "r²SCAN", "program": "dft", "energy_above_hull_meV_per_atom": 15, "magnetic_order": "none"}, "notes_on_the_results": {"notes": ["Without the coupling, neither edge is a threefold level that lies clear of the other bands, so no split-off energy is given."]}, "run_times": {"this_property": ["r²SCAN+SOC single point with band energies (20 atoms, 18 k-points, with a search for the band edges over many further k-points): 17 s on 16 vCPUs (AMD EPYC)."]}}